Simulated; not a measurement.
{"formula": "VP2O7", "space_group": "P2_1", "property": "core-level binding energy in X-ray photoemission", "of": {"line": "P 2p3/2"}, "method": {"name": "HSE06 without the valence electrons' spin–orbit coupling, with a core electron taken out of one atom in a supercell of 80 atoms, and the valence electrons relaxed (ΔSCF)", "program": "dft", "known_error": "In our tests without moments, this calculation in HSE06 missed 25 measured lines of B to Ti by 0.45 eV on average, mostly on the low side."}, "notes": ["The spins were started in the crystal's ferromagnetic order, but without its U.", "Counted from the valence band's top, an energy tells as much of that top as of the atom's charge, and a spectrum that is counted from the Fermi level would lie higher.", "The sites of P are numbered as the structure lists them, and a value without a site is the mean over its atoms.", "The energies are the calculation's own, with no measured line to set their scale. In the supercell, the DFT code's search for a lower state of the electrons was off. Satellites, vibrations and surfaces are left out.", "The remaining notes are on the crystal's structure and ground state.", "r²SCAN+U can choose the wrong magnetic order, or give one to a crystal that really has none.", "A U can give moments to a compound with one d electron that really has none, as it does the metal SrVO₃, and VO₂, whose ions really pair."], "caution": "The crystal's structure or ground state is in some doubt; see the notes after the results.", "values": {"binding_energy_from_the_valence_band_top_eV": 130.71, "binding_energy_from_the_valence_band_top_by_site_eV": {"P1": 130.74, "P2": 130.68}, "counted_from": "the valence band's top"}, "structure": {"cell": {"a": 4.803, "b": 7.908, "c": 6.891, "beta": 105.98}, "sites": [["V", "2a", 0.2122, 0, 0.2263], ["P", "2a", 0.2335, 0.2689, 0.602], ["P", "2a", 0.3927, 0.6822, 0.0094], ["O", "2a", 0.0294, 0.8251, 0.3296], ["O", "2a", 0.1358, 0.1669, 0.4111], ["O", "2a", 0.1559, 0.5511, 0.9634], ["O", "2a", 0.2799, 0.8604, 0.0145], ["O", "2a", 0.4111, 0.1391, 0.7687], ["O", "2a", 0.4117, 0.1721, 0.1317], ["O", "2a", 0.4257, 0.4189, 0.5903]], "relaxed_in": "r²SCAN+U (U = 1 eV on V)", "starting_structure": "a measured one from the Crystallography Open Database"}, "ground_state": {"method": "r²SCAN+U", "program": "dft", "energy_above_hull_meV_per_atom": 0, "magnetic_order": "ferromagnetic", "kind_of_order_is_decided_in_this_method": false}, "notes_on_the_results": {"notes": ["The same calculation in plain r²SCAN gives a mean of 134.15 eV. Part of that difference is the core's own, and alike in all of the element's crystals.", "The hole leaves the supercell charged. The DFT code adds 0.52 eV for its periodic images, with the electrons' permittivity of 3.6 to 4.4 that it gives in PBEsol+U.", "The remaining notes are on the crystal's structure and ground state.", "The magnetic order is undecided, since the lowest states are too close to rank with confidence.", "The gap depends on the order: in r²SCAN+U and on the same k-points, another state, with opposed spins and no net moment, has a gap that is 0.26 eV wider."]}, "run_times": {"this_property": ["HSE06 single point (20 atoms, 32 k-points, spin-polarised): 6.5 min on 16 vCPUs (AMD EPYC).", "PBEsol+U DFPT permittivity and Born charges with their ground state (20 atoms, 144 k-points, further k-points of its own for the field's response, spin-polarised): 2.4 min on 16 vCPUs (AMD EPYC).", "pydefect, image-charge correction: 1 s on 4 vCPUs (AMD EPYC).", "HSE06 ΔSCF core-level binding energy from a ground state and a core-hole run, 2 runs (80 atoms, 8 k-points, spin-polarised): 65 to 81 min each on 32 vCPUs (Intel Xeon).", "r²SCAN+U single point (20 atoms, 32 k-points, spin-polarised): 23 s on 4 vCPUs (AMD EPYC).", "r²SCAN single point (20 atoms, 32 k-points, spin-polarised): 42 s on 4 vCPUs (AMD EPYC).", "r²SCAN ΔSCF core-level binding energy from a ground state and a core-hole run, 2 runs (80 atoms, 8 k-points, spin-polarised): 3.5 to 4.9 min each on 16 vCPUs (AMD EPYC).", "Together these used 82 vCPU-hours."]}}